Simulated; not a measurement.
{"defect": "S in place of O", "place": "3.0 Å into the amorphous HfO₂ from interface 1, monolayer WS₂ under amorphous HfO₂", "stack": "amorphous HfO₂ on monolayer WS₂", "series": ["S on the O site of amorphous HfO₂ in a stack of amorphous HfO₂ on monolayer WS₂, by its depth at interface 1, monolayer WS₂ under amorphous HfO₂"], "model": "The clean cell has 198 atoms and is 12.7 × 11.0 Å in the plane. It repeats 6 Å of monolayer WS₂ and 13 Å of amorphous HfO₂, with no vacuum. The periodic stack alternates unstrained monolayer WS₂ with amorphous HfO₂, whose outermost O atoms are 11 Å apart, across van der Waals gaps. One S atom has a weak bond of 2.9 Å to an exposed Hf. The oxide's faces have 2.9 hydroxyl groups per nm². The oxide was melted and quenched alone, between flat walls, on the learned potential NEP89, and then annealed on the learned potential PET-MAD, while a restraint kept the film from polarising along the normal. This one was chosen from 8 that r²SCAN+rVV10 relaxed, by their energies, gaps, built-in fields and odd coordinations. It was made with Mo, of which W then replaced all. r²SCAN+rVV10 aged it by keeping whichever of 294 local disturbances lowered it without ordering the glass further, and relaxed its atoms and its period. It is one model of many possible local structures.", "method": "Plane-wave PAW DFT in our DFT code, with waves that fade out about a cutoff of 510 eV and end at 561, the one k-point (¼, ¼, ¼) and 0.01 eV of Gaussian smearing. The meta-GGA r²SCAN and the screened hybrid HSE06 each relaxed all the atoms, at a fixed lattice. In this stack r²SCAN has rVV10 and HSE06 has D3(BJ), and the others have no dispersion. In the model that corrects for periodic images, the sheet has its bulk crystal's permittivities over one layer's spacing, and a further 0.6 Å of vacuum, with smoothed edges, parts it from the insulator on each side. That width was fitted to the far atoms' potentials in 58 charged states of such stacks with glasses, and in five with h-BN. The learned potential PET-MAD, which knows no charge, relaxed 40 starts near this site and proposed 12 forms. Rough neutral single points, and then the relaxed states' orbitals, suggested which charges could be stable with the Fermi level between about -1.3 and 3.7 eV on HSE06's scale below. No charge past ±4 was tried, nor past ±2 in a cell that differs from the clean one only by an O atom or an added H. This case is an exception, as its search went on to +6. r²SCAN relaxed the likeliest forms, and some that were built by rule, with the charge +6, +5, +4, +3, +2, +1 or 0. In each charge that it held, it also relaxed any new form among the lowest two that another learned potential found from those forms and 32 or more distortions. That search had two rounds, whose starts and forms are counted together, repeats included. The second had more and other distortions, and handed up to twice as many forms to r²SCAN. There were also starts with the guest bonded to nearby O atoms, as nitrite, sulfite or selenite, and with any H of its own as a proton beside it. In the end, in the model of the images, one Gaussian and its dipole were replaced, unless that gave a lower energy, by three Gaussian charges of either sign, at the defect's centre and 4 Å above and below it, which add up to its own and are fitted to the far atoms' potential. The forms were then ranked again. HSE06 relaxed the lowest of them and further starts, with the charge +6, +4, +3, +2, +1 or 0. Each charge's lowest state was then solved again, in every functional, with a free spin and a search for lower electronic states. A charge counts only if it stays at the defect. Its periodic images are removed by this study's own solution of Komsa and Pasquarello's model, with a Gaussian charge and a fitted dipole between layers of calculated permittivity, lined up at the far atoms. As a check, HSE06 relaxed each state again in a cell of twice the area, without that search. A layer's band edges are calculated apart, in the same functional on a k-mesh, and lined up by the potential at its inner atoms. They are the bulk material's, and lack a thin layer's confinement, though a monolayer's are those of the lone sheet. A crystal's have r²SCAN's shift from spin–orbit coupling, which nothing else has, and a glass's lie in the tails of its bands. No energy has vibrations or temperature.", "known_errors": "Against 10 measured levels of dangling bonds at Si and SiC under SiO₂, HSE06 was 0.58 eV off on average (28% of the gap). That failed our check, as it did no better between like cases than predicting no change. On Si its +1/0 levels were on average 0.31 eV too low (28%), and its 0/−1 levels 0.13 eV too high (12%). On SiC those of a C adatom over a second-layer C, which may not be the measured centre, were 2.01 eV too high (62%). Against 46 measured levels of main-group defects in bulk crystals, placed in the middle of such stacks' channels, HSE06 gave a value for 43, and was 0.13 eV off on average (7% of the gap). That missed our marks, but beat predicting no change between like cases. Against 24 measured levels of transition metals placed likewise, HSE06 was 0.18 eV off on average (13% of the gap). That passed our check. Against 9 measured levels in insulators, which are less surely assigned, HSE06 gave a value for 7, and was 0.54 eV off on average (8% of the insulator's calculated gap), mostly too low. That missed our marks, but beat predicting no change between like cases. Against 36 measured valence offsets at insulators, HSE06 was 0.73 eV off on average (36% of their size), mostly too low. That missed our marks, but beat predicting no change between like cases. HSE06's isotropic hyperfine couplings were a median of 22% from 9 measured ones. That missed our marks, but beat predicting no change between like cases. A 4×4 k-mesh moved r²SCAN's formation energies of seven defects by up to 0.03 eV (about 1%) in a stack on Si that is 12 Å wide, and a Si vacancy's by 0.18 eV (about 5%) in one of 11 Å. The search for forms had one round unless the method says two, and it can miss a lower one, above all in a glass. After one round, a harder search put some charge over 0.1 eV lower in r²SCAN in 18 of 70 random defects, by 0.55 eV on average (19% of those formation energies) and up to 1.3. After two, a third round did so in 8 of 50 others, by 0.47 eV on average (23% of those formation energies) and up to 1.0. A state with fewer than two unpaired electrons had our DFT code's light search for lower electronic states, and its standard one lowered none of 180 such states. In 139 defects, VASP's r²SCAN levels on the same structures differed by 0.02 eV on average (0.8% of the first layer's HSE06 gap).", "notes": ["In HSE06 these atoms have left their sites in the clean stack, by up to 1.9 Å: in charge +6, +4, +3 and +2, S199 and Hf75; in charge +1, Hf75. The energies and levels of such a charge include that rearrangement.", "In HSE06's charge +3 and +2 the whole sheet has slid along the film, as only so small a cell allows. That is in its energy.", "In HSE06's charge +3 and +2 the atoms that have moved or rebonded reach nearly or right across the cell, so that form may need its own periodic images. ", "The defect may have further levels in its own layer's wider gap, since a charge whose orbital lies in the bands of monolayer WS₂ can't be kept on it here.", "A level within about 1 eV of an edge of amorphous HfO₂ may be that of a carrier which the glass traps by itself, beside the defect.", "At a level outside the gap of monolayer WS₂, one of the two charges would in time give its carrier to those bands. It stays at the defect here, since this thin cell's gap is wider or its own atoms hold it."], "conventions": "Edges, levels and orbitals count from each functional's own valence edge of monolayer WS₂, where that layer comes nearest to the defect. A formation energy has the Fermi level there, and exchanges atoms with orthorhombic S₈ and O₂ molecules. A solid element has its r²SCAN structure, a dense k-mesh, and no spin unless it's Cr, Mn, Fe, Co or Ni. Atoms keep their numbers in the clean stack. The near atoms' places count from the defect's centre, with z across the layers. Each is at its periodic image nearest that, so a bond may cross the cell's edge. An IAO charge is an atom's charge in our DFT code's intrinsic atomic orbitals. A distortion leaves out any shift of the whole sheet against the film.", "the_site_in_the_clean_stack_in_HSE06": {"atoms": [{"atom": "O166", "bonds_angstrom": ["Hf 1.987", "Hf 1.988", "Hf 2.339"], "bond_angles_degrees": [91.4, 105.6, 136.5], "iao_charge": -0.76}]}, "band_edges_eV": {"HSE06": {"monolayer WS₂": {"valence": 0.0, "conduction": 2.07}, "amorphous HfO₂": {"valence": -1.28, "conduction": 4.27}}, "HISS": {"monolayer WS₂": {"valence": 0.0, "conduction": 2.15}, "amorphous HfO₂": {"valence": -1.73, "conduction": 4.63}}, "TASK": {"monolayer WS₂": {"valence": 0.0, "conduction": 1.78}, "amorphous HfO₂": {"valence": -0.74, "conduction": 4.58}}, "r²SCAN": {"monolayer WS₂": {"valence": 0.0, "conduction": 1.71}, "amorphous HfO₂": {"valence": -0.8, "conduction": 3.61}}}, "lowest held charges as the Fermi level rises through the gap of monolayer WS₂": {"HSE06": ["+4", "+2", "0"], "HISS": ["+4", "+2", "0"], "TASK": ["+4", "0"], "r²SCAN": ["+4", "+2", "0"]}, "charge_transition_levels": [{"charges": "+6/+4", "eV": {"HSE06": -0.34, "HISS": -0.3, "TASK": -0.37, "r²SCAN": -0.7}, "against monolayer WS₂": {"under the valence edge": ["HSE06", "HISS", "TASK", "r²SCAN"]}, "in_HSE06": {"both_charges_can_be_the_lowest": true, "mass_weighted_distortion_angstrom_root_u": 15.0, "note": "The two charges differ in their bonds, so the distortion and any relaxation energy include that rebonding, which may have a barrier.", "from the edges of monolayer WS₂, eV": {"over_valence": -0.34, "under_conduction": 2.41}, "from the edges of amorphous HfO₂, eV": {"over_valence": 0.94, "under_conduction": 4.62}, "eV in a cell of twice the area": -0.39}}, {"charges": "+4/+3", "eV": {"HSE06": 1.58, "HISS": 1.69, "TASK": 1.44, "r²SCAN": 1.11}, "against monolayer WS₂": {"in the gap": ["HSE06", "HISS", "TASK", "r²SCAN"]}, "in_HSE06": {"both_charges_can_be_the_lowest": false, "mass_weighted_distortion_angstrom_root_u": 27.5, "note": "The two charges differ in their bonds, so the distortion and any relaxation energy include that rebonding, which may have a barrier.", "from the edges of monolayer WS₂, eV": {"over_valence": 1.58, "under_conduction": 0.49}, "from the edges of amorphous HfO₂, eV": {"over_valence": 2.86, "under_conduction": 2.69}}}, {"charges": "+4/+2", "eV": {"HSE06": 0.77, "HISS": 0.85, "TASK": 0.63, "r²SCAN": 0.44}, "against monolayer WS₂": {"in the gap": ["HSE06", "HISS", "TASK", "r²SCAN"]}, "in_HSE06": {"both_charges_can_be_the_lowest": true, "mass_weighted_distortion_angstrom_root_u": 28.7, "note": "The two charges differ in their bonds, so the distortion and any relaxation energy include that rebonding, which may have a barrier.", "from the edges of monolayer WS₂, eV": {"over_valence": 0.77, "under_conduction": 1.3}, "from the edges of amorphous HfO₂, eV": {"over_valence": 2.05, "under_conduction": 3.5}}}, {"charges": "+3/+2", "eV": {"HSE06": -0.04, "HISS": 0.01, "TASK": -0.18, "r²SCAN": -0.23}, "against monolayer WS₂": {"under the valence edge": ["HSE06", "TASK", "r²SCAN"], "in the gap": ["HISS"]}, "in_HSE06": {"both_charges_can_be_the_lowest": false, "mass_weighted_distortion_angstrom_root_u": 4.0, "from the edges of monolayer WS₂, eV": {"over_valence": -0.04, "under_conduction": 2.11}, "from the edges of amorphous HfO₂, eV": {"over_valence": 1.24, "under_conduction": 4.31}, "at the fixed atoms of charge +3": {"vertical_level_eV": 1.12, "relaxation_energy_eV": 1.16}}}, {"charges": "+2/+1", "eV": {"HSE06": 1.97, "HISS": 2.21, "TASK": 1.67, "r²SCAN": 1.35}, "against monolayer WS₂": {"in the gap": ["HSE06", "TASK", "r²SCAN"], "over the conduction edge": ["HISS"]}, "in_HSE06": {"both_charges_can_be_the_lowest": false, "mass_weighted_distortion_angstrom_root_u": 29.1, "note": "The two charges differ in their bonds, so the distortion and any relaxation energy include that rebonding, which may have a barrier.", "from the edges of monolayer WS₂, eV": {"over_valence": 1.97, "under_conduction": 0.1}, "from the edges of amorphous HfO₂, eV": {"over_valence": 3.25, "under_conduction": 2.31}}}, {"charges": "+2/0", "eV": {"HSE06": 0.83, "HISS": 0.91, "TASK": 0.53, "r²SCAN": 0.47}, "against monolayer WS₂": {"in the gap": ["HSE06", "HISS", "TASK", "r²SCAN"]}, "in_HSE06": {"both_charges_can_be_the_lowest": true, "mass_weighted_distortion_angstrom_root_u": 31.4, "note": "The two charges differ in their bonds, so the distortion and any relaxation energy include that rebonding, which may have a barrier.", "from the edges of monolayer WS₂, eV": {"over_valence": 0.83, "under_conduction": 1.23}, "from the edges of amorphous HfO₂, eV": {"over_valence": 2.11, "under_conduction": 3.44}}}, {"charges": "+1/0", "eV": {"HSE06": -0.3, "HISS": -0.38, "TASK": -0.62, "r²SCAN": -0.42}, "against monolayer WS₂": {"under the valence edge": ["HSE06", "HISS", "TASK", "r²SCAN"]}, "in_HSE06": {"both_charges_can_be_the_lowest": false, "note": "The two charges differ in their bonds, so the distortion and any relaxation energy include that rebonding, which may have a barrier.", "from the edges of monolayer WS₂, eV": {"over_valence": -0.3, "under_conduction": 2.37}, "from the edges of amorphous HfO₂, eV": {"over_valence": 0.98, "under_conduction": 4.57}, "at the fixed atoms of charge +1": {"vertical_level_eV": 1.4, "relaxation_energy_eV": 1.69}, "eV in a cell of twice the area": -0.27}}], "U = E(q+1) + E(q−1) − 2E(q), in eV, by q": {"+3": {"HSE06": -1.62, "HISS": -1.68, "TASK": -1.62, "r²SCAN": -1.34}, "+2": {"HSE06": 2.01, "HISS": 2.19, "TASK": 1.84, "r²SCAN": 1.58}, "+1": {"HSE06": -2.26, "HISS": -2.59, "TASK": -2.28, "r²SCAN": -1.76}}, "charge_states": [{"charge": "+6", "formation_energy_eV": {"HSE06": 1.38, "HISS": 1.46, "r²SCAN": 3.84}, "in_HSE06": {"net_spin_moment_mu_B": 0, "atoms": [{"atom": "S199", "bonds_angstrom": {"O143": 1.508, "O95": 1.531, "O108": 1.545}, "bond_angles_degrees": [98.8, 102.4, 103.3], "iao_charge": 1.7}, {"atom": "Hf75", "bonds_angstrom": {"O128": 1.881, "O160": 1.912, "O139": 2.01, "S2": 2.625, "S4": 2.701, "S10": 2.757}, "iao_charge": 1.27, "iao_charge_in_the_clean_stack": 1.46}, {"atom": "O95", "bonds_angstrom": {"S199": 1.531, "Hf77": 2.287, "Hf52": 2.322}, "bond_angles_degrees": [98.1, 100.6, 125.9], "iao_charge": -0.8, "iao_charge_in_the_clean_stack": -0.81}, {"atom": "O143", "bonds_angstrom": {"S199": 1.508, "Hf74": 2.287, "Hf67": 2.358}, "bond_angles_degrees": [101.4, 118.3, 138.4], "iao_charge": -0.8, "iao_charge_in_the_clean_stack": -0.79}, {"atom": "Hf91", "bonds_angstrom": {"O133": 2.041, "O184": 2.074, "O175": 2.081, "O119": 2.096, "O186": 2.098, "O123": 2.233}, "iao_charge": 1.58, "iao_charge_in_the_clean_stack": 1.56}, {"atom": "O108", "bonds_angstrom": {"S199": 1.545, "Hf83": 2.344, "Hf52": 2.593}, "bond_angles_degrees": [87.3, 93.6, 153.9], "iao_charge": -0.84, "iao_charge_in_the_clean_stack": -0.8}], "new_bonds_angstrom": {"S2–Hf75": 2.62, "S4–Hf75": 2.7, "S10–Hf75": 2.76, "Hf52–O107": 2.14, "O95–S199": 1.53, "O108–S199": 1.54, "O143–S199": 1.51}, "broken_bonds_angstrom": {"Hf75–O95": 3.81, "Hf75–O143": 3.77, "Hf91–O108": 2.9}, "largest_move_of_a_host_atom_angstrom": {"within 5 Å": 1.88, "beyond": 0.27}, "included_correction_for_periodic_images_eV": 2.57, "near_atoms_angstrom": {"Hf83": [0.65, -0.73, 2.02], "S199": [1.12, 1.87, 0.85], "O127": [-0.98, -1.26, -1.78], "O126": [-2.48, -0.23, 0.3], "O148": [0.12, -2.37, 1.11], "O128": [-0.86, 1.53, -2.0], "Hf70": [-2.26, 0.2, -1.6], "O129": [2.52, -0.64, 0.98], "Hf89": [-0.39, -2.83, -0.84], "O190": [1.59, -2.22, -1.2], "O160": [2.13, 0.96, -1.92], "O108": [1.21, 1.53, 2.35], "Hf69": [2.92, -0.58, -1.0], "O153": [-0.99, -0.23, 3.03], "O132": [-1.84, 2.26, 1.55], "O143": [0.39, 3.19, 0.84], "O95": [2.57, 2.3, 0.62], "Hf75": [0.79, 2.05, -2.73], "O139": [1.25, 3.66, -1.61], "Hf67": [-0.92, 3.75, 2.72], "S2": [0.86, 0.29, -4.68], "Hf74": [-0.3, 4.75, -0.68], "O175": [-0.64, 2.55, 4.29], "Hf77": [3.3, 3.83, -0.92], "Hf52": [2.87, 3.5, 2.59], "Hf91": [0.98, 1.65, 5.24], "S4": [-0.75, 3.15, -4.66], "O119": [1.37, -0.38, 5.56], "O186": [2.43, 3.0, 4.53], "S10": [2.48, 3.11, -4.64], "O184": [-0.58, 0.81, 6.31], "O123": [0.62, 3.6, 6.27], "O133": [1.88, 1.63, 7.07]}}, "change of HSE06's formation energy in a cell of twice the area, eV": 0.1, "higher_forms_without_the_electronic_search": {"r²SCAN": [{"eV_higher": 0.35, "net_spin_moment_mu_B": 0, "new_bonds_angstrom": {"S2–Hf75": 2.53, "S4–Hf75": 2.66, "S10–Hf75": 2.66, "Hf77–O121": 2.12, "Hf80–O147": 2.55, "O95–S199": 1.52, "O139–S199": 1.62, "O143–S199": 1.53}, "broken_bonds_angstrom": {"Hf75–O95": 3.75, "Hf75–O143": 4.1, "Hf77–O139": 3.29, "Hf92–O174": 3.03}}, {"eV_higher": 0.82, "net_spin_moment_mu_B": 0, "new_bonds_angstrom": {"S2–Hf75": 2.6, "S4–Hf75": 2.56, "S10–Hf75": 2.79, "Hf83–S199": 2.81, "O95–S199": 1.53, "O143–S199": 1.46, "O160–S199": 1.65}, "broken_bonds_angstrom": {"Hf52–O143": 3.35, "Hf67–O143": 2.9, "Hf75–O95": 3.92, "Hf75–O143": 3.19, "Hf92–O174": 3.09}}]}}, {"charge": "+4", "formation_energy_eV": {"HSE06": 0.7, "HISS": 0.86, "r²SCAN": 2.44}, "in_HSE06": {"net_spin_moment_mu_B": 0, "atoms": [{"atom": "S199", "bonds_angstrom": {"O143": 1.56, "O95": 1.598, "Hf75": 2.761, "Hf83": 2.923}, "bond_angles_degrees": [92.4, 98.3, 99.9, 105.2, 116.4, 134.2], "iao_charge": 0.93}, {"atom": "Hf75", "bonds_angstrom": {"O128": 1.897, "O160": 1.924, "O139": 2.012, "S2": 2.75, "S199": 2.761, "S4": 2.809, "S10": 2.866}, "iao_charge": 1.25, "iao_charge_in_the_clean_stack": 1.46}, {"atom": "O95", "bonds_angstrom": {"S199": 1.598, "Hf77": 2.279, "Hf52": 2.319}, "bond_angles_degrees": [100.3, 109.6, 114.3], "iao_charge": -0.79, "iao_charge_in_the_clean_stack": -0.81}, {"atom": "O143", "bonds_angstrom": {"S199": 1.56, "Hf74": 2.256, "Hf67": 2.276}, "bond_angles_degrees": [102.5, 121.6, 131.4], "iao_charge": -0.76, "iao_charge_in_the_clean_stack": -0.79}, {"atom": "Hf92", "bonds_angstrom": {"O171": 1.961, "O148": 2.07, "O187": 2.083, "O144": 2.122, "O98": 2.234, "O116": 2.28, "O145": 2.729}, "iao_charge": 1.58, "iao_charge_in_the_clean_stack": 1.55}, {"atom": "O174", "bonds_angstrom": {"Hf52": 2.026, "Hf67": 2.121, "Hf65": 2.136}, "bond_angles_degrees": [106.8, 109.5, 123.7], "iao_charge": -0.77, "iao_charge_in_the_clean_stack": -0.8}], "new_bonds_angstrom": {"S2–Hf75": 2.75, "S4–Hf75": 2.81, "S10–Hf75": 2.87, "Hf75–S199": 2.76, "Hf83–S199": 2.92, "O95–S199": 1.6, "O143–S199": 1.56}, "broken_bonds_angstrom": {"Hf75–O95": 3.42, "Hf75–O143": 3.51, "Hf92–O174": 3.11}, "largest_move_of_a_host_atom_angstrom": {"within 5 Å": 1.67, "beyond": 0.23}, "included_correction_for_periodic_images_eV": 1.19, "near_atoms_angstrom": {"S199": [0.84, 1.86, 0.23], "Hf83": [0.82, -0.39, 2.1], "O148": [0.12, -2.03, 1.04], "O127": [-1.01, -1.16, -1.88], "O126": [-2.52, -0.22, 0.26], "Hf89": [-0.35, -2.65, -0.86], "O128": [-1.08, 1.61, -2.1], "O129": [2.65, -0.65, 0.97], "Hf70": [-2.38, 0.21, -1.65], "O190": [1.63, -2.12, -1.26], "O160": [2.15, 0.9, -2.08], "O153": [-0.95, -0.19, 3.03], "Hf69": [2.98, -0.52, -1.01], "O95": [2.4, 2.12, 0.45], "O132": [-1.85, 2.26, 1.52], "O143": [0.31, 3.22, 0.78], "Hf75": [0.71, 2.09, -2.52], "O145": [1.69, -1.71, 3.23], "O139": [1.22, 3.82, -1.63], "Hf92": [0.51, -3.83, 1.98], "O98": [0.93, -4.36, -0.15], "Hf67": [-0.82, 3.74, 2.69], "S2": [0.76, 0.33, -4.64], "O116": [2.73, -3.61, 1.49], "Hf52": [2.75, 2.98, 2.58], "O187": [-1.33, -3.63, 2.93], "Hf74": [-0.27, 4.91, -0.6], "Hf77": [3.27, 3.8, -0.82], "O174": [1.22, 4.26, 2.91], "O144": [-0.69, -5.45, 1.33], "S4": [-0.81, 3.16, -4.63], "O171": [1.22, -4.1, 3.79], "S10": [2.37, 3.12, -4.61], "Hf65": [1.53, 5.11, 4.85]}}, "change of HSE06's formation energy in a cell of twice the area, eV": 0.01, "higher_forms_without_the_electronic_search": {"r²SCAN": [{"eV_higher": 0.6, "net_spin_moment_mu_B": 0, "new_bonds_angstrom": {"S2–Hf75": 2.71, "S4–Hf75": 2.87, "S10–Hf75": 2.99, "Hf83–S199": 2.69, "O95–S199": 1.65, "O143–S199": 1.56}, "broken_bonds_angstrom": {"Hf52–O143": 4.5, "Hf67–O143": 4.27, "Hf74–O143": 3.8, "Hf75–O95": 3.5, "Hf92–O174": 3.22}}, {"eV_higher": 0.79, "net_spin_moment_mu_B": 0, "new_bonds_angstrom": {"S2–Hf75": 2.65, "S4–Hf75": 2.7, "S10–Hf75": 2.77, "Hf52–O107": 2.81, "Hf52–S199": 2.6, "Hf77–S199": 2.7, "Hf83–O95": 2.18, "O95–S199": 1.57, "O143–S199": 1.56}, "broken_bonds_angstrom": {"Hf52–O95": 3.67, "Hf52–O143": 3.19, "Hf75–O95": 3.32, "Hf75–O143": 3.62, "Hf77–O95": 3.94, "Hf92–O174": 3.16}}, {"eV_higher": 0.93, "net_spin_moment_mu_B": 0, "new_bonds_angstrom": {"S2–Hf75": 2.69, "S4–Hf75": 2.77, "S10–Hf75": 2.84, "Hf69–S199": 2.58, "Hf75–S199": 2.57, "Hf77–O143": 2.25, "Hf77–O160": 2.69, "Hf83–O95": 2.1, "O95–S199": 1.53, "O143–S199": 1.63}, "broken_bonds_angstrom": {"Hf52–O95": 3.84, "Hf67–O143": 4.08, "Hf74–O143": 3.97, "Hf75–O95": 3.72, "Hf75–O143": 3.37, "Hf77–O95": 4.59, "Hf92–O174": 3.09}}]}}, {"charge": "+3", "formation_energy_eV": {"HSE06": 2.29, "HISS": 2.55, "r²SCAN": 3.55}, "in_HSE06": {"net_spin_moment_mu_B": 1, "atoms": [{"atom": "S199", "bonds_angstrom": {"O143": 1.554, "Hf83": 2.688, "Hf75": 2.688}, "bond_angles_degrees": [108.4, 115.3, 126.5], "iao_charge": 0.55}, {"atom": "Hf59", "bonds_angstrom": {"O99": 1.965, "O113": 2.035, "O167": 2.081, "O120": 2.123, "O132": 2.151, "O180": 2.472}, "iao_charge": 1.55, "iao_charge_in_the_clean_stack": 1.55}, {"atom": "O155", "bonds_angstrom": {"H191": 0.97, "Hf70": 2.193, "Hf53": 2.245}, "bond_angles_degrees": [111.6, 111.9, 134.8], "iao_charge": -0.82, "iao_charge_in_the_clean_stack": -0.85}, {"atom": "Hf63", "bonds_angstrom": {"O138": 1.92, "O178": 2.015, "O98": 2.084, "O116": 2.101, "O141": 2.12}, "iao_charge": 1.56, "iao_charge_in_the_clean_stack": 1.53}, {"atom": "O190", "bonds_angstrom": {"Hf75": 2.029, "Hf69": 2.109, "Hf89": 2.274}, "bond_angles_degrees": [97.7, 107.9, 152.1], "iao_charge": -0.78, "iao_charge_in_the_clean_stack": -0.79}, {"atom": "Hf74", "bonds_angstrom": {"O139": 1.902, "O99": 1.951, "O144": 2.044, "O162": 2.133, "O98": 2.344}, "iao_charge": 1.58, "iao_charge_in_the_clean_stack": 1.53}, {"atom": "O143", "bonds_angstrom": {"S199": 1.554, "Hf67": 2.249, "Hf52": 2.462}, "bond_angles_degrees": [97.6, 115.2, 121.2], "iao_charge": -0.73, "iao_charge_in_the_clean_stack": -0.79}, {"atom": "Hf75", "bonds_angstrom": {"O128": 1.957, "O160": 2.012, "O190": 2.029, "O127": 2.168, "S2": 2.63, "S199": 2.688}, "iao_charge": 1.36, "iao_charge_in_the_clean_stack": 1.46}], "new_bonds_angstrom": {"S2–Hf75": 2.63, "Hf52–O143": 2.46, "Hf69–O95": 2.09, "Hf75–O127": 2.17, "Hf75–O190": 2.03, "Hf75–S199": 2.69, "Hf77–O160": 2.35, "Hf83–S199": 2.69, "Hf92–O145": 2.53, "O143–S199": 1.55}, "broken_bonds_angstrom": {"Hf59–O155": 2.99, "Hf63–O190": 3.68, "Hf74–O143": 3.19, "Hf75–O95": 3.88, "Hf75–O139": 3.38, "Hf75–O143": 3.82, "Hf92–O174": 3.07}, "largest_move_of_a_host_atom_angstrom": {"within 5 Å": 1.68, "beyond": 0.69}, "hirshfeld_spins": {"S199": 0.58, "O132": 0.11, "O143": 0.09}, "hyperfine_couplings_MHz": [{"atom": "S199", "isotope": "S-33", "isotropic": 48.7, "principal_values": [-25.1, -22.2, 193.3]}, {"atom": "O132", "isotope": "O-17", "isotropic": -42.5, "principal_values": [-79.4, -24.3, -24.0]}, {"atom": "O143", "isotope": "O-17", "isotropic": -8.6, "principal_values": [-38.8, 5.5, 7.5]}, {"atom": "O95", "isotope": "O-17", "isotropic": -8.6, "principal_values": [-25.2, -0.3, -0.2]}], "localised_orbitals": [{"eV": -1.49, "spin": "up", "filling": 1.0, "share_on_the_near_atoms": 0.47, "largest_shares": {"S199": 0.23, "O132": 0.08, "O95": 0.05, "O143": 0.04}}, {"eV": 0.79, "spin": "down", "filling": 0.0, "share_on_the_near_atoms": 0.93, "largest_shares": {"S199": 0.55, "O132": 0.1}}], "included_correction_for_periodic_images_eV": 0.62, "near_atoms_angstrom": {"S199": [0.26, 1.43, 0.53], "O190": [1.26, -0.83, -1.08], "Hf75": [0.45, 0.74, -2.06], "O148": [0.17, -2.06, 1.13], "O127": [-1.01, -0.87, -1.99], "Hf83": [0.92, -0.51, 2.28], "Hf89": [-0.36, -2.39, -0.78], "O126": [-2.58, -0.11, 0.16], "O128": [-1.27, 1.68, -2.17], "O143": [0.64, 2.8, 1.15], "O129": [2.74, -0.76, 1.27], "Hf69": [3.09, 0.09, -0.54], "Hf70": [-2.64, 0.37, -1.75], "O153": [-0.92, -0.25, 3.08], "O132": [-1.78, 2.31, 1.55], "O160": [2.3, 1.49, -1.85], "O95": [3.04, 1.84, 0.6], "O98": [1.04, -3.92, -0.54], "O139": [1.14, 3.97, -1.34], "O178": [3.78, -2.13, -1.07], "O99": [-1.85, 4.01, -0.72], "Hf52": [2.75, 2.84, 2.41], "O162": [-0.97, -4.16, -1.93], "Hf67": [-0.66, 3.76, 2.72], "S2": [0.61, 0.51, -4.68], "Hf59": [-3.25, 3.54, 0.58], "O155": [-4.32, 1.77, -1.58], "O180": [-4.33, 1.69, 1.81], "O116": [2.76, -3.87, 1.54], "Hf63": [3.13, -3.96, -0.53], "Hf74": [-0.27, 5.14, -0.82], "H191": [-4.25, 2.49, -2.23], "O144": [-0.39, -5.4, 1.17], "O113": [-2.53, 4.53, 2.21], "O120": [-5.36, 3.48, 0.37], "O141": [5.03, -4.04, 0.39], "O138": [3.44, 5.38, -1.47], "Hf53": [-6.33, 1.72, -0.6], "O167": [-3.77, -5.45, 0.26]}}, "higher_forms_without_the_electronic_search": {"HSE06": [{"eV_higher": 0.15, "net_spin_moment_mu_B": 1, "new_bonds_angstrom": {"S2–Hf75": 2.77, "S4–Hf75": 2.86, "S10–Hf75": 2.88, "Hf75–S199": 2.72, "Hf83–S199": 2.85, "O143–S199": 1.58}, "broken_bonds_angstrom": {"Hf75–O95": 3.67, "Hf75–O143": 3.51, "Hf92–O174": 3.1}}], "r²SCAN": [{"eV_higher": 0.12, "net_spin_moment_mu_B": 1, "new_bonds_angstrom": {"S2–Hf75": 2.75, "S4–Hf75": 2.84, "S10–Hf75": 2.9, "Hf75–S199": 2.72, "Hf83–S199": 2.84, "O143–S199": 1.6}, "broken_bonds_angstrom": {"Hf75–O95": 3.67, "Hf75–O143": 3.52, "Hf92–O174": 3.08}}]}}, {"charge": "+2", "formation_energy_eV": {"HSE06": 2.25, "HISS": 2.57, "r²SCAN": 3.32}, "in_HSE06": {"net_spin_moment_mu_B": 0, "atoms": [{"atom": "S199", "bonds_angstrom": {"O143": 1.627, "Hf83": 2.552, "Hf75": 2.561, "Hf69": 3.104}, "bond_angles_degrees": [64.4, 76.6, 105.8, 107.0, 121.9, 125.2], "iao_charge": 0.19}, {"atom": "Hf59", "bonds_angstrom": {"O99": 1.965, "O113": 2.037, "O167": 2.081, "O132": 2.095, "O120": 2.12, "O180": 2.524}, "iao_charge": 1.54, "iao_charge_in_the_clean_stack": 1.55}, {"atom": "O155", "bonds_angstrom": {"H191": 0.968, "Hf70": 2.193, "Hf53": 2.233}, "bond_angles_degrees": [111.7, 112.8, 135.0], "iao_charge": -0.82, "iao_charge_in_the_clean_stack": -0.85}, {"atom": "Hf63", "bonds_angstrom": {"O138": 1.924, "O178": 2.003, "O98": 2.094, "O141": 2.099, "O116": 2.13}, "iao_charge": 1.54, "iao_charge_in_the_clean_stack": 1.53}, {"atom": "O190", "bonds_angstrom": {"Hf75": 2.043, "Hf69": 2.123, "Hf89": 2.222}, "bond_angles_degrees": [94.2, 108.1, 149.3], "iao_charge": -0.79, "iao_charge_in_the_clean_stack": -0.79}, {"atom": "Hf74", "bonds_angstrom": {"O139": 1.898, "O99": 1.956, "O144": 2.037, "O162": 2.138, "O98": 2.336}, "iao_charge": 1.57, "iao_charge_in_the_clean_stack": 1.53}, {"atom": "O143", "bonds_angstrom": {"S199": 1.627, "Hf67": 2.237, "Hf52": 2.339}, "bond_angles_degrees": [99.1, 115.8, 125.7], "iao_charge": -0.74, "iao_charge_in_the_clean_stack": -0.79}, {"atom": "Hf75", "bonds_angstrom": {"O128": 1.968, "O160": 2.019, "O190": 2.043, "O127": 2.182, "S199": 2.561, "S2": 2.692}, "iao_charge": 1.34, "iao_charge_in_the_clean_stack": 1.46}], "new_bonds_angstrom": {"S2–Hf75": 2.69, "Hf52–O143": 2.34, "Hf58–O159": 2.46, "Hf69–O95": 2.08, "Hf69–S199": 3.1, "Hf75–O127": 2.18, "Hf75–O190": 2.04, "Hf75–S199": 2.56, "Hf77–O160": 2.33, "Hf83–S199": 2.55, "Hf92–O145": 2.52, "O143–S199": 1.63}, "broken_bonds_angstrom": {"Hf59–O155": 3.1, "Hf63–O190": 3.7, "Hf74–O143": 3.28, "Hf75–O95": 3.89, "Hf75–O139": 3.33, "Hf75–O143": 3.74}, "largest_move_of_a_host_atom_angstrom": {"within 5 Å": 1.61, "beyond": 0.61}, "localised_orbitals": [{"eV": -0.65, "spin": "both", "filling": 1.0, "share_on_the_near_atoms": 0.65, "largest_shares": {"S199": 0.37, "O143": 0.07}}], "included_correction_for_periodic_images_eV": 0.27, "near_atoms_angstrom": {"S199": [0.34, 1.25, 0.52], "O190": [1.31, -0.91, -1.17], "Hf75": [0.45, 0.75, -1.99], "O127": [-1.02, -0.86, -1.94], "O148": [0.21, -2.08, 1.13], "Hf83": [0.95, -0.51, 2.27], "Hf89": [-0.3, -2.4, -0.78], "O126": [-2.65, -0.08, 0.15], "O143": [0.66, 2.69, 1.21], "O128": [-1.27, 1.68, -2.23], "Hf69": [3.04, 0.11, -0.5], "O129": [2.79, -0.8, 1.28], "Hf70": [-2.64, 0.38, -1.75], "O153": [-0.9, -0.27, 3.1], "O160": [2.32, 1.5, -1.88], "O132": [-1.85, 2.37, 1.65], "O95": [3.15, 1.89, 0.58], "O98": [1.08, -3.97, -0.49], "O139": [1.15, 3.94, -1.33], "O99": [-1.84, 3.98, -0.7], "O178": [3.8, -2.23, -1.06], "Hf52": [2.69, 2.84, 2.35], "Hf67": [-0.65, 3.75, 2.68], "O162": [-0.93, -4.17, -1.92], "S2": [0.56, 0.55, -4.67], "Hf59": [-3.24, 3.56, 0.62], "O155": [-4.36, 1.74, -1.63], "O180": [-4.35, 1.65, 1.84], "O116": [2.81, -3.88, 1.6], "Hf63": [3.17, -4.04, -0.5], "Hf74": [-0.25, 5.11, -0.81], "H191": [-4.3, 2.48, -2.25], "O144": [-0.38, -5.42, 1.17], "O113": [-2.51, 4.59, 2.23], "O120": [-5.34, 3.45, 0.38], "O141": [5.06, -4.11, 0.42], "O138": [3.46, 5.35, -1.55], "Hf53": [-6.33, 1.68, -0.59], "O167": [-3.74, -5.44, 0.25]}}, "higher_forms_without_the_electronic_search": {"r²SCAN": [{"eV_higher": 0.41, "net_spin_moment_mu_B": 0, "new_bonds_angstrom": {"S2–Hf75": 2.74, "S4–Hf75": 2.98, "S10–Hf75": 3.02, "Hf70–S199": 3.15, "Hf75–S199": 2.64, "Hf83–S199": 2.77, "O143–S199": 1.69}, "broken_bonds_angstrom": {"Hf75–O95": 3.71, "Hf75–O143": 3.43, "Hf92–O174": 3.0}}, {"eV_higher": 0.51, "net_spin_moment_mu_B": 0, "new_bonds_angstrom": {"S2–Hf75": 2.73, "S4–Hf75": 2.85, "S10–Hf75": 2.91, "Hf58–O159": 2.55, "Hf69–S199": 2.69, "Hf75–S199": 2.6, "Hf83–S199": 2.68, "O95–S199": 1.7}, "broken_bonds_angstrom": {"Hf75–O95": 3.29, "Hf75–O143": 3.92}}, {"eV_higher": 0.7, "net_spin_moment_mu_B": 0, "new_bonds_angstrom": {"S2–Hf75": 2.82, "Hf69–O95": 2.17, "Hf75–S199": 2.56, "Hf83–S199": 2.62, "O143–S199": 1.69}, "broken_bonds_angstrom": {"Hf52–O95": 3.55, "Hf74–O143": 2.87, "Hf75–O143": 3.34}}]}}, {"charge": "+1", "formation_energy_eV": {"HSE06": 4.21, "HISS": 4.77, "r²SCAN": 4.67}, "in_HSE06": {"net_spin_moment_mu_B": 1, "atoms": [{"atom": "S199", "bonds_angstrom": {"Hf75": 2.539, "Hf83": 2.667, "Hf70": 2.845}, "bond_angles_degrees": [78.9, 116.4, 150.5], "iao_charge": -0.26}, {"atom": "O143", "bonds_angstrom": {"Hf74": 2.142, "Hf67": 2.148, "Hf52": 2.27}, "bond_angles_degrees": [100.0, 100.5, 132.5], "iao_charge": -0.71, "iao_charge_in_the_clean_stack": -0.79}, {"atom": "Hf75", "bonds_angstrom": {"O160": 1.923, "O128": 1.932, "O139": 1.979, "S199": 2.539, "S2": 2.748, "S10": 3.117}, "iao_charge": 1.28, "iao_charge_in_the_clean_stack": 1.46}, {"atom": "O95", "bonds_angstrom": {"Hf52": 1.97, "Hf77": 2.013}, "bond_angles_degrees": [107.8], "iao_charge": -0.77, "iao_charge_in_the_clean_stack": -0.81}], "new_bonds_angstrom": {"S2–Hf75": 2.75, "S10–Hf75": 3.12, "Hf52–O143": 2.27, "Hf58–O159": 2.6, "Hf70–S199": 2.84, "Hf75–S199": 2.54, "Hf83–S199": 2.67}, "broken_bonds_angstrom": {"Hf75–O95": 3.59, "Hf75–O143": 3.68}, "largest_move_of_a_host_atom_angstrom": {"within 5 Å": 1.53, "beyond": 0.31}, "hirshfeld_spins": {"S199": 0.52, "O143": 0.27}, "hyperfine_couplings_MHz": [{"atom": "S199", "isotope": "S-33", "isotropic": 71.8, "principal_values": [13.0, 13.6, 188.8]}, {"atom": "O143", "isotope": "O-17", "isotropic": -82.7, "principal_values": [-179.5, -34.4, -34.2]}, {"atom": "O127", "isotope": "O-17", "isotropic": -10.5, "principal_values": [-27.0, -2.4, -2.2]}, {"atom": "O174", "isotope": "O-17", "isotropic": -10.0, "principal_values": [-19.6, -5.2, -5.1]}], "localised_orbitals": [{"eV": -1.1, "spin": "down", "filling": 1.0, "share_on_the_near_atoms": 0.61, "largest_shares": {"S199": 0.32, "O95": 0.1}}, {"eV": -1.02, "spin": "up", "filling": 1.0, "share_on_the_near_atoms": 0.73, "largest_shares": {"S199": 0.38, "O143": 0.18, "O127": 0.06}}, {"eV": 1.14, "spin": "down", "filling": 0.0, "share_on_the_near_atoms": 0.89, "largest_shares": {"S199": 0.48, "O143": 0.23}}], "included_correction_for_periodic_images_eV": 0.08, "near_atoms_angstrom": {"S199": [0.2, 0.97, -0.04], "Hf83": [0.82, -0.5, 2.1], "O127": [-0.93, -1.32, -1.78], "O148": [0.16, -2.28, 1.17], "O126": [-2.53, -0.31, 0.39], "Hf70": [-2.12, 0.18, -1.49], "Hf89": [-0.3, -2.85, -0.73], "O129": [2.69, -0.78, 1.1], "O190": [1.64, -2.27, -1.13], "Hf75": [0.76, 1.83, -2.37], "Hf69": [2.91, -0.57, -0.91], "O128": [-1.13, 1.5, -2.57], "O153": [-0.96, -0.25, 3.09], "O160": [2.3, 0.68, -2.29], "O132": [-1.88, 2.24, 1.59], "O143": [0.5, 3.24, 1.02], "O95": [2.94, 2.18, 0.47], "O139": [1.3, 3.57, -1.6], "Hf52": [2.44, 3.01, 2.19], "Hf67": [-0.84, 3.74, 2.63], "Hf74": [-0.14, 4.64, -0.47], "S2": [0.78, 0.41, -4.72], "Hf77": [3.35, 3.66, -0.83], "S10": [2.39, 3.17, -4.66]}}, "change of HSE06's formation energy in a cell of twice the area, eV": -0.07}, {"charge": "0", "formation_energy_eV": {"HSE06": 3.91, "HISS": 4.39, "r²SCAN": 4.25}, "in_HSE06": {"net_spin_moment_mu_B": 0, "atoms": [{"atom": "S199", "bonds_angstrom": {"Hf75": 2.406, "Hf83": 2.423, "Hf70": 2.682, "Hf89": 2.736, "Hf69": 2.917}, "iao_charge": -0.44}], "new_bonds_angstrom": {"Hf69–S199": 2.92, "Hf70–S199": 2.68, "Hf75–S199": 2.41, "Hf83–S199": 2.42, "Hf89–S199": 2.74}, "largest_move_of_a_host_atom_angstrom": {"within 5 Å": 0.3, "beyond": 0.18}, "localised_orbitals": [{"eV": -0.95, "spin": "both", "filling": 1.0, "share_on_the_near_atoms": 0.41, "largest_shares": {"S199": 0.21, "O160": 0.05, "O190": 0.04}}], "included_correction_for_periodic_images_eV": 0.0, "near_atoms_angstrom": {"S199": [0.0, 0.0, 0.0], "Hf75": [0.64, 2.04, -1.11], "Hf83": [0.76, -0.54, 2.24], "Hf70": [-2.16, 0.16, -1.58], "O148": [0.12, -2.35, 1.32], "Hf89": [-0.39, -2.62, -0.7], "O126": [-2.76, -0.23, 0.29], "O127": [-1.31, -1.5, -2.06], "O128": [-0.98, 1.65, -2.14], "Hf69": [2.75, -0.45, -0.88], "O190": [1.54, -2.19, -1.22], "O129": [2.66, -0.76, 1.14], "O160": [2.11, 1.04, -2.0], "O153": [-1.06, -0.24, 3.1], "O132": [-2.02, 2.21, 1.39], "O143": [0.12, 3.28, 0.59], "O95": [2.5, 2.24, 0.35]}}, "change of HSE06's formation energy in a cell of twice the area, eV": -0.03, "higher_forms_without_the_electronic_search": {"r²SCAN": [{"eV_higher": 0.26, "net_spin_moment_mu_B": 0, "new_bonds_angstrom": {"S2–Hf75": 2.8, "Hf58–O159": 2.46, "Hf69–S199": 2.87, "Hf70–S199": 2.7, "Hf75–S199": 2.41, "Hf83–S199": 2.57}, "broken_bonds_angstrom": {"Hf75–O95": 3.41, "Hf75–O143": 3.65}}, {"eV_higher": 0.55, "net_spin_moment_mu_B": 0, "new_bonds_angstrom": {"Hf69–S199": 2.64, "Hf73–O137": 2.53, "Hf74–O138": 2.2, "Hf75–O99": 2.06, "Hf75–O132": 2.22, "Hf75–S199": 2.44, "Hf77–O143": 2.77, "Hf77–O160": 2.02, "Hf83–S199": 2.52, "Hf89–S199": 2.66, "Hf92–O145": 2.6, "Hf93–O130": 2.39}, "broken_bonds_angstrom": {"Hf59–O155": 3.33, "Hf73–O141": 3.09, "Hf75–O95": 3.83, "Hf75–O160": 3.59, "Hf79–O169": 3.04, "Hf92–O174": 3.25, "Hf93–O180": 2.9}}]}}], "to_add_to_HSE06's_formation_energies_eV": {"with S from monolayer WS₂ that is in equilibrium with the element W": 1.36, "with O from amorphous HfO₂ that is in equilibrium with the element Hf": -5.25}, "charges_tried_and_not_held": {"r²SCAN": {"+5": "a hole lay in the stack's own filled states, wholly or in part"}}, "agreement_of_the_functionals": {"formation_energies_of_one_sign": "6 of 6"}, "run_times": ["r²SCAN relaxation in our DFT code (198 atoms): 143 s on 16 vCPUs (AMD EPYC).", "search of the defect's forms with the learned potential PET-MAD, 2 runs (198 atoms): 140 to 189 s each on 16 vCPUs (AMD EPYC, Intel Xeon).", "r²SCAN single point with a search for lower states in our DFT code (198 atoms): 217 s on 16 vCPUs (AMD EPYC).", "r²SCAN rough single points on the proposed forms in our DFT code, 4 runs (198 atoms): 92 to 191 s each on 16 vCPUs (AMD EPYC 9755, Intel Xeon 6975P-C).", "r²SCAN relaxation in our DFT code, 34 runs (198 atoms): 14 to 37 s each on one H100.", "relaxations with a learned potential, and not DFT, 10 runs (198 atoms): 8 to 23 s each on one shared H100.", "r²SCAN single point with a search for lower states in our DFT code, 8 runs (198 atoms): 16 to 22 s each on one H100.", "HSE06 relaxation in our DFT code (198 atoms): 1,190 s on 16 vCPUs (AMD EPYC).", "HSE06 single point with a search for lower states in our DFT code (198 atoms): 57 s on one H200.", "HSE06 relaxation in our DFT code, 13 runs (198 to 396 atoms): 24 to 237 s each on one H100.", "HSE06 single point with a search for lower states in our DFT code, 8 runs (198 atoms): 53 to 58 s each on one H100.", "HISS single point with a search for lower states in our DFT code, 7 runs (198 atoms): 66 to 92 s each on one H100.", "TASK single point with a search for lower states in our DFT code, 6 runs (198 atoms): 17 to 31 s each on one H100.", "TASK single point with a search for lower states in our DFT code (198 atoms): 602 s on 16 vCPUs (AMD EPYC).", "HSE06 relaxation in our DFT code (396 atoms): 54 s on one H200."]}